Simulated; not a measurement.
{"what": "The passage of one Re atom through monolayer 1H-MoS₂ with a vacancy of one Mo and three of its S neighbours (cut from the upper face).", "series": ["Metals through monolayer 1H-MoS₂ with a vacancy of one Mo and three of its S neighbours (cut from the upper face) (the metal changes)", "Re through openings in monolayer 1H-MoS₂ (the opening changes)"], "method": "Plane-wave PAW DFT in our DFT code, with a smooth cutoff about 450 eV, Gaussian smearing of 0.01 eV, a dipole correction and a search for lower electronic states at each minimum and top. Structures, and every value that names no other method, are from r²SCAN+rVV10 on Γ alone, at its own lattice constant. The values of HSE06+rVV10, rev-vdW-DF2, RPBE are single points at those structures, and not their own minima or saddles. HSE06's rVV10 has our DFT code's own fitted damping. RPBE has no dispersion. Each value under energies includes the change that r²SCAN+rVV10 gave on a Γ-centred 3×3 k-mesh. The periodic cell is neutral, with one guest, and the sheet free-standing, with no substrate, metal film or field. Energies are static, with no zero-point or thermal terms, and with collinear spin and no spin–orbit coupling.", "search": "The learned potential PET-MAD-S 1.6 proposed the structures: it dropped the atom on up to ten spots of each face (or of one, where they're alike) and put it at 16 random places in the sheet, all within 2.4 Å of the defect's middle, and relaxed 1 way through, of which 1 had its minima relaxed in DFT. The minima and tops given here were then relaxed in r²SCAN+rVV10, with every atom free and the cell fixed, the tops by a climbing elastic band. The atom was also dropped into the widest channel, and straight over the potential's best landing, in r²SCAN+rVV10 itself. The path is the lowest over all those hops, which may be joined through copies by symmetry. Hops that looked far lower than the highest weren't climbed. No path was tried on which the atom stays behind in place of one of the sheet's, so a lower route may exist.", "lab_check": "The barriers are unchecked, as we found no measured one for a metal's passage through a known opening. Against related measurements, mostly on supported sheets or bulk crystals, r²SCAN+rVV10 missed two of our marks. Taking a top under the free atom's energy plus 0.3 eV as passable, it gave 4 of 5 reported outcomes (3 of them inferred with DFT's help), but not the only one that was blocked, Au at bilayer silica. For K on graphene it gave a binding 46% (0.46 eV) stronger, and a height just over 7% lower, than those on graphite, against marks of 25% and 7%. It met our marks on 6 bond lengths in graphene's holes (1.2% off on average; 4 are EXAFS fits of N-doped carbon powders) and on adatoms' sites and magnetism (5 of 6 right, but not Co's site).", "known_errors": "The search can miss a lower path or minimum. A second one, with other random starts and twice the effort, moved 5 of 58 random cases' barriers by over 0.1 eV: one down by 0.4 eV (53%), and four up by 8 to 14%. Another learned potential led DFT to a barrier over 0.1 eV lower in 2 of 27 (by 4 to 5%), and to such a deeper minimum in 1 of 28 (by 7% of its binding). Cells about twice as large moved 10 barriers by 0.05 eV on average (1.5% of their mean, but 45% of the smallest), and their binding energies by up to 7%, though the cases that depend most on the k-mesh weren't among them. In 4 cases VASP, on the same structures, differed by up to 0.02 eV in the barrier (at most 8%) and up to 0.13 eV in the binding energy (29% of that one).", "definitions": "A minimum counts if the guest has pulled none of the sheet's atoms from its place and lies within 3.2 Å of the defect's axis, or else only where no other was found. A landing is the lowest such one that an atom dropped from that side relaxed into, which can lie within the sheet, or at which the proposed paths stopped at over 2.1 Å from the middle on that side, if the way from there has the same top. A barrier is the path's top over that landing, so it leaves out the energy to get away again afterwards. The binding energy is the free atom's and the empty sheet's, less that of the deepest minimum that counts, which needn't lie on the path. A height is over the sheet's middle plane, as that lies about the atom. The solid metal is hcp Re.", "empty_sheet": {"cell": "Mo26S51", "unstrained_lattice_constant_A": 3.172, "faces_are_alike": false, "widest_straight_channel_radius_to_the_nuclei_A": 1.73, "cell_moment_muB": {"r²SCAN+rVV10": 0.0, "HSE06+rVV10": 0.0, "rev-vdW-DF2": 0.0, "RPBE": 0.0}, "highest_filled_and_lowest_empty_level_from_the_upper_vacuum_eV": {"r²SCAN+rVV10": [-5.88, -4.88], "HSE06+rVV10": [-6.18, -4.74]}, "about": "This is the lowest form that was found from starts near the plain cut. One whose atoms have hopped to other sites could be lower.", "largest_move_as_the_opening_relaxed_A": 2.43, "rebuilt": "Its lowest form that was found, which is used here, has moved one S from a height of -1.6 to 0.8 Å."}, "free_atom_moment_muB": {"r²SCAN+rVV10": 5.0, "HSE06+rVV10": 5.0, "rev-vdW-DF2": 5.0, "RPBE": 5.0}, "outcome": "From above the atom relaxes as far as it does from below, so no barrier was found on the way in. What holds it back is the depth of its minimum. From below, another drop stopped further out, at a height of -2.2 Å and 5.1 eV higher in r²SCAN+rVV10, and the hop in from there wasn't climbed. In r²SCAN+rVV10 the opening holds the atom 6.6 eV more tightly than the perfect sheet does, so getting away costs more than passing.", "energies": {"barrier_from_above_eV": {"r²SCAN+rVV10": 0.0}, "barrier_from_below_eV": {"r²SCAN+rVV10": 0.0}, "binding_energy_eV": {"r²SCAN+rVV10": 8.29, "HSE06+rVV10": 7.96, "rev-vdW-DF2": 8.47, "RPBE": 7.51}, "deepest_minimum_over_the_solid_metal_eV": {"r²SCAN+rVV10": -0.33}, "deepest_minimum_over_an_adatom_on_the_perfect_sheet_eV": {"r²SCAN+rVV10": -6.59, "HSE06+rVV10": -6.64, "rev-vdW-DF2": -6.61, "RPBE": -6.54}}, "agreement": {"binding_energy": "The 4 functionals span 0.96 eV (12% of r²SCAN+rVV10's value), and agree on the sign."}, "landing_from_above": {"height_A": -0.11, "nearest_neighbours_A": {"S": [2.3, 2.3, 2.31], "Mo": [2.92, 2.92, 3.09, 3.09, 3.17, 3.18]}, "guest_hirshfeld_moment_muB": 0.68, "guest_bader_charge_e": 0.45, "largest_move_of_a_sheet_atom_A": 0.69, "cell_moment_muB": {"r²SCAN+rVV10": 1.0, "HSE06+rVV10": 1.0, "rev-vdW-DF2": 1.0, "RPBE": 1.0}, "highest_filled_and_lowest_empty_level_from_the_upper_vacuum_eV": {"r²SCAN+rVV10": [-5.71, -5.3], "HSE06+rVV10": [-6.03, -5.23]}}, "structures": {"about": "Cartesian positions in Å, from r²SCAN+rVV10, of the guest and of 24 of the sheet's atoms about its way.", "cell": [[14.276, 8.242, 0.0], [-14.276, 8.242, 0.0], [0.0, 0.0, 17.0]], "empty": ["Mo 3.17 0.05 -0.02", "S 4.70 -0.86 1.54", "S -3.02 1.74 1.44", "S -3.20 1.85 -1.69", "S 1.18 -0.68 0.83", "Mo -1.60 2.76 -0.19", "S 0.07 1.60 -1.20", "S -1.56 4.50 1.46", "S -1.61 4.60 -1.66", "Mo 1.65 2.79 -0.08", "S 3.13 1.86 1.53", "S 3.20 1.80 -1.61", "S 1.57 4.56 1.51", "S 1.64 4.57 -1.62", "Mo -1.59 -2.82 -0.08", "S -0.04 -3.64 1.53", "S 0.04 -3.67 -1.61", "Mo 1.54 -2.77 -0.02", "S -3.16 -3.64 1.51", "S -3.14 -3.70 -1.62", "S -4.68 -0.89 1.46", "S -4.79 -0.90 -1.66", "Mo -3.19 0.00 -0.19", "S -1.35 -0.86 -1.20"], "landing_from_above": ["Re -0.12 0.08 -0.11", "Mo 3.04 -0.01 0.01", "S 4.67 -0.87 1.56", "S -2.95 1.71 1.46", "S -3.15 1.82 -1.67", "S 1.31 -0.76 1.50", "Mo -1.50 2.65 -0.15", "S 0.07 1.72 -1.70", "S -1.53 4.45 1.45", "S -1.59 4.54 -1.65", "Mo 1.53 2.68 -0.10", "S 3.08 1.83 1.51", "S 3.13 1.77 -1.59", "S 1.54 4.50 1.47", "S 1.60 4.53 -1.63", "Mo -1.56 -2.67 -0.10", "S -0.04 -3.58 1.52", "S 0.04 -3.60 -1.59", "Mo 1.53 -2.64 0.01", "S -3.12 -3.58 1.47", "S -3.12 -3.65 -1.63", "S -4.62 -0.90 1.45", "S -4.72 -0.89 -1.65", "Mo -3.04 -0.02 -0.15", "S -1.45 -0.91 -1.70"]}, "run_times": ["relaxation with r²SCAN+rVV10 in our DFT code (3 atoms): 6 s on 8 vCPUs (AMD EPYC).", "starting structures, relaxed by the learned potential PET-MAD-S 1.6 (77 atoms): 66 s on 4 vCPUs (AMD EPYC).", "r²SCAN+rVV10 relaxations in our DFT code, with searches for lower electronic states, 33 runs (77 to 78 atoms): 94 to 2,241 s each on 16 vCPUs (AMD EPYC, Intel Xeon).", "a search for resting places and paths, by the learned potential PET-MAD-S 1.6 (78 atoms): 425 s on 8 vCPUs (AMD EPYC).", "single points in our DFT code, with searches for lower electronic states, by r²SCAN+rVV10, rev-vdW-DF2, RPBE, 4 runs (1 to 78 atoms): 41 to 680 s each on 16 vCPUs (AMD EPYC, Intel Xeon).", "HSE06+rVV10 single point in our DFT code, started from r²SCAN+rVV10's, with searches for lower electronic states, 2 runs (78 atoms): 42 to 44 s each on one H100.", "HSE06+rVV10 single point in our DFT code, started from r²SCAN+rVV10's, with searches for lower electronic states, 2 runs (1 to 77 atoms): 19 to 110 s each on one H200.", "r²SCAN+rVV10 relaxation of the solid metal in our DFT code (2 atoms): 11 s on 8 vCPUs (AMD EPYC)."]}